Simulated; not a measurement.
{"formula": "ScMn6P4", "space_group": "P-6m2", "property": "relaxed structure and formation energy", "method": {"name": "r²SCAN", "program": "dft", "known_error": "On magnetic metals in our tests, it missed measured formation enthalpies by 0.08 eV per atom and volumes by 2% on average. Its competing phases and elements may have used one too. Put on one zero, their energies agreed within 0.13 meV per atom in nine of ten, but about one magnetic run in fifty ended in another state."}, "notes": ["A learned potential took the relaxation's first steps, and DFT finished it. No distortion of lower symmetry was looked for, except any that an order of spins or orbitals brings, so the crystal may be unstable against one.", "The hull is built from a list of measured and predicted phases of these elements, in the same method. Most of those were relaxed by a learned potential and then loosely by DFT, which in a few left the potential's cell as it was.", "In our tests the cohesive energies of 22 transition metals missed by 0.4 eV per atom on average, and a compound carries its elements' errors in proportion.", "The states at the Fermi level are averaged over about 0.1 eV.", "A label such as Mn1 counts that element's sites, in the structure's order.", "Our list of phases has no other structure of this formula, so none was compared.", "r²SCAN can give a metal moments that are too large, or that the real one lacks, and can choose the wrong order."], "caution": "Some of these results are doubtful; see the notes after them.", "values": {"formation_energy_eV_per_atom": -0.737, "energy_above_hull_meV_per_atom": 24, "cohesive_energy_eV_per_atom": 4.1, "band_gap_eV": 0.0, "states_at_fermi_level_per_eV_per_atom": 0.41, "unenhanced_sommerfeld_coefficient_mJ_per_K2_per_mol_of_atoms": 0.96, "density_g_per_cm3": 5.79, "volume_Å3_per_atom": 13.01, "magnetic_order": "antiferromagnetic", "kind_of_order_is_decided_in_this_method": true, "net_moment_μB_per_formula_unit": 0.0, "dimensions_of_bonding": 3, "is_polar": false, "nearest_neighbours_Å": {"Mn–P": 2.31, "Sc–P": 2.75}, "neighbours": {"Sc": "6 P at 2.75 Å, 6 Mn at 2.98 Å and 2 Sc at 3.41 Å [ScP₆ trigonal prism]", "Mn1": "5 P (1 at 2.42 and 4 at 2.44 Å) and 6 Mn (4 at 2.73 and 2 at 2.77 Å)", "Mn2": "4 P (2 at 2.31 and 2 at 2.32 Å), 6 Mn (2 at 2.72 and 4 at 2.73 Å) and 2 Sc at 2.98 Å [MnP₄ tetrahedron, angles 95 to 114°]", "P1": "9 Mn (6 at 2.32 and 3 at 2.42 Å)", "P2": "6 Mn (2 at 2.31 and 4 at 2.44 Å) and 2 Sc at 2.75 Å"}, "lowest_mixture_of_other_formulas": [{"formula": "Mn2P", "space_group": "Pnma", "share_of_atoms": 0.818, "formation_energy_eV_per_atom": -0.553, "structure_is_by_analogy": true}, {"formula": "ScP", "space_group": "Fm-3m", "share_of_atoms": 0.182, "formation_energy_eV_per_atom": -1.693, "structure_is_from": "the Materials Project"}], "energy_above_that_mixture_meV_per_atom": 24}, "structure": {"cell": {"a": 6.955, "c": 3.415}, "sites": [["Sc", "1a", 0, 0, 0], ["Mn", "3j", 0.5341, 0.4659, 0], ["Mn", "3k", 0.203, 0.797, 0.5], ["P", "1c", "1/3", "2/3", 0], ["P", "3k", 0.8215, 0.1785, 0.5]], "relaxed_in": "r²SCAN", "before_relaxation": {"source": "a calculated one, made by putting other elements into a structure from the Materials Project or the Crystallography Open Database and relaxing it with the learned potential PET-OMat", "space_group": "P-6m2", "cell": {"a": 6.828, "c": 3.337}, "sites": [["Sc", "1a", 0, 0, 0], ["Mn", "3j", 0.536, 0.464, 0], ["Mn", "3k", 0.2021, 0.7979, 0.5], ["P", "1c", "1/3", "2/3", 0], ["P", "3k", 0.8188, 0.1812, 0.5]]}}, "notes_on_the_results": {"notes": ["Through its 6 P, Sc shares faces with 2 Sc, edges with 12 Mn, and corners with 12 Mn. Through its 5 P, Mn1 shares edges with 2 Sc and 8 Mn, and corners with 4 Sc and 12 Mn (Mn–P–Mn 120 to 134°). Through its 4 P, Mn2 shares edges with 2 Sc and 6 Mn, and corners with 14 Mn (Mn–P–Mn 95 to 140°).", "The formation energy is relative to hcp Sc (ferromagnetic in r²SCAN, unlike the real metal; the moments lower that metal by about 40 meV per Sc atom), antiferromagnetic δ-Mn (lower in r²SCAN than its usual form) and black P (measured enthalpies usually start from red P or else from white P, which lies higher).", "The Mn₂P in the mixture lies 18 meV per atom below a measured form, which is in space group P-62m (COD 1539073).", "A non-collinear magnetic order, of which none was calculated, is likely to be lower.", "In its magnetic order, a distortion strains the crystal by up to 0.3% and shifts atoms by up to 0.03 Å, which is averaged out in the structure that is given."]}, "run_times": {"relaxation_and_ground_state": ["r²SCAN single point, 8 runs (11 atoms): from 17 s (432 k-points, light settings) to 85 s (432 k-points, spin-polarised, light settings) on 4 vCPUs (AMD EPYC), summing to 4.6 min.", "r²SCAN single point, 20 runs (spin-polarised): from 12 s (11 atoms, 396 k-points, light settings) to 69 s (22 atoms, 360 k-points) on 16 vCPUs, summing to 9.6 min.", "r²SCAN relaxation, 5 runs (spin-polarised): from 22 s (11 atoms, 396 k-points, 7 steps) to 47 s (22 atoms, 128 k-points, 6 steps) on 16 vCPUs, summing to 3.0 min.", "r²SCAN single point with band energies (22 atoms, 360 k-points, bands at 167 k-points, spin-polarised): 2.6 min on 16 vCPUs (AMD EPYC).", "Together these used 4.3 vCPU-hours."]}}